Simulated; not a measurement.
{"formula": "NaAl11O17", "space_group": "P6_3/mmc", "property": "the elastic constants, and the bulk, shear and Young's moduli", "method": {"name": "small strains, starting from the crystal as relaxed in AM05", "program": "VASP 6.6.1", "run_in": "AM05", "as_run": ["VASP strained the relaxed crystal, in AM05."], "in_general": "The cell is strained slightly along each independent direction, its atoms are relaxed, and the elastic constants are read from the stresses, in the ground state's own method and magnetic order. The moduli are Hill's means for a dense polycrystal at 0 K. They say how a perfect crystal gives at first, and nothing of when it yields or breaks. Our DFT code, VASP or ABINIT gives the forces and stresses, and our own scripts fit the constants to them. Outside our DFT code they also relax the atoms, and they correct VASP's stress for its cutoff.", "caveats": ["Real β-alumina has extra Na and O, disordered in its conducting planes. This is the ideal NaAl₁₁O₁₇."]}, "notes": ["VASP strained the relaxed crystal, in AM05."], "values": {"bulk_modulus_in_GPa": 156, "shear_modulus_in_GPa": 71, "Young's_modulus_in_GPa": 185}, "structure": {"cell": {"a": 5.616, "c": 22.669}, "sites": [["Na", "2c", "1/3", "2/3", 0.25], ["Al", "2a", 0, 0, 0], ["Al", "4f", "1/3", "2/3", 0.5249], ["Al", "4f", "1/3", "2/3", 0.6753], ["Al", "12k", 0.1674, 0.3348, 0.1065], ["O", "2d", "1/3", "2/3", 0.75], ["O", "4e", 0, 0, 0.1414], ["O", "4f", "1/3", "2/3", 0.0553], ["O", "12k", 0.157, 0.314, 0.5498], ["O", "12k", 0.4966, 0.9932, 0.1458]], "relaxed_in": "AM05", "starting_structure": "a calculated one from the Materials Project"}, "notes_on_the_results": {"notes": ["Elastic constants in GPa (atoms relaxed under strains of about 1%, x along a and y in the plane of a and b): C₁₁ = 322, C₁₂ = 127, C₁₃ = 67.0, C₃₃ = 259, C₄₄ = 40.4.", "A polycrystal, by Hill's mean: bulk modulus 156 GPa, shear modulus 71.0 GPa, Young's modulus 185 GPa, Poisson's ratio 0.30."]}, "run_times": {"this_calculation": ["The learned potential PET-OMat, finite-difference Hessian to precondition DFT's relaxation, 5 runs (58 atoms): 12 to 24 s each on 4 vCPUs (AMD EPYC), summing to 85 s.", "VASP, AM05 relaxation in a fixed cell for the elastic constants, 5 runs (58 atoms, 50 k-points): from 8.2 min (3 steps) to 98 min (11 steps) on 32 vCPUs, summing to 3.7 h.", "Together these used 117 vCPU-hours."]}}